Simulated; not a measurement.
{"material": "amorphous Si₀.₇Ta₀.₃O₂.₁₅ on AlGaAs₂", "family": "amorphous insulators on silicon, germanium and other cubic channels", "design": {"channel": "AlGaAs2", "host": "Si", "guest": "Ta", "share": 0.3, "nitrogen": 0}, "what": "one periodic stack of amorphous Si₀.₇Ta₀.₃O₂.₁₅ and AlGaAs₂(001), with two interfaces", "formula": "Al24Ga24Ta14As40O111Si32", "method": "A stack is periodic, with two abrupt interfaces on AlGaAs₂(001), and has no native oxide, interlayer, hydrogen or fixed charge. Both of the channel's faces end in Al and Ga. The insulator has just enough extra anions to take the electrons of the faces' cut bonds. The channel is an unstrained, ordered cell of eight atoms, and not a random alloy. The insulator was melted and quenched between the faces by the learned potential PET-MAD, with every mass set to 25 u, under restraints that keep the channel whole, its back bonds free of anions, the anions apart and the film unpolarised. Then r²SCAN relaxed it for up to about eight steps at one k-point, with the channel's inner planes held, and lined up the two sides by the potentials at their atoms. The insulator's edges are medians over 6 cells of the glass alone, which PET-MAD quenched and r²SCAN relaxed. They are from PBE0 with 1/ε∞ of exact exchange, in one snapshot of PET-MAD's zero-point and 300 K vibrations. The channel's edges are HSE06's at r²SCAN's lattice, with the valence edge raised as spin–orbit coupling raises r²SCAN's. The code is our DFT code, but for the channel's lattice and spin–orbit shift and the glass's ε∞, which are VASP's.", "check_against_measurements": {"summary": "This method failed its check, against internal photoemission from one group on 12 channels and photoemission from seven groups on silicon. Between channels, a change in the insulator's conduction edge over the channel's valence edge was 0.68 eV off (root mean square), where 0.5 was allowed and predicting no change gives 0.70. A change of insulator was 0.69 eV off for electrons, against 0.64, and 0.87 for holes, against 0.92. Without silica, both were about twice as far off as predicting no change. Against internal photoemission, the conduction edges of insulators other than silica lay 0.5 eV too low on silicon, on average, and 0.5 eV too high on germanium. Barriers for holes were 0.7 eV too high on average, and Al₂O₃'s and HfO₂'s on silicon 0.9 to 2.3 eV too high. Nine of the alloy channels weren't compared, SiGe among them. The channel's gap, which the barrier for electrons subtracts, is unchecked, as are the density, the permittivity and the bonds.", "properties": {}}, "caveats": ["The potential feels no long-range field, and it sets where the ions near the interface end up, and so the interface's dipole. Melting eight pairs again in r²SCAN moved their mean barriers by up to 0.7 eV, and the standard errors leave that out.", "A stack has a gap if r²SCAN gives it over 0.3 eV at its one k-point. The others are averaged in, and the mean is unsound if they are the majority.", "By our own rule, a cell is partly crystallised if its cations' strongest Bragg peak is over half a perfect crystal's. Glassy ones have 0.15 to 0.4 of it, and some lie between.", "The hybrid's gaps of these glasses can miss those of real films by about 2 eV either way. Silica's is 9.9 eV against a measured 8.9 (Afanas'ev and Stesmans, 2000)."], "this_stack": {"electron_barrier_ev": 0.951, "hole_barrier_ev": 5.349, "r2scan_gap_at_one_k_point_ev": 1.099}, "mean_of_all_stacks": {"electron_barrier_ev": 0.99, "hole_barrier_ev": 5.31, "percent_with_a_gap": 90.0}, "partly_crystallised": false, "strongest_bragg_peak_of_the_cations": 0.243, "mean_atom_of_the_channel_faces": {"bonds_to_insulator_anions": 2.125, "bonds_to_insulator_cations": 0.188, "bonds_along_the_face": 0.0, "share_with_under_four_bonds": 0.188}, "largest_force_left_ev_angstrom": 0.13, "quench_ps": 13.8, "structure_from_learned_potential": {"lattice_angstrom": [[11.347, 0.0, 0.0], [0.0, 11.347, 0.0], [0.0, 0.0, 34.052]], "sites_fractional": [["Al", 0.9695, 0.0046, 0.4297], ["Ga", 0.2834, 0.2564, 0.4182], ["Al", 0.9701, 0.4546, 0.4295], ["Ga", 0.2452, 0.7536, 0.408], ["Al", 0.5423, 0.0247, 0.4113], ["Ga", 0.7642, 0.2492, 0.4028], ["Al", 0.511, 0.4307, 0.4269], ["Ga", 0.7601, 0.781, 0.4069], ["As", 0.1229, 0.3694, 0.3824], ["As", 0.3849, 0.1222, 0.3737], ["As", 0.1125, 0.8841, 0.3742], ["As", 0.3902, 0.6164, 0.3819], ["As", 0.6248, 0.3746, 0.3695], ["As", 0.8985, 0.1204, 0.3697], ["As", 0.6244, 0.8817, 0.366], ["As", 0.8886, 0.6228, 0.3811], ["Al", 0.0119, 0.258, 0.3326], ["Ga", 0.2488, 0.9972, 0.3337], ["Al", 0.0029, 0.7485, 0.3338], ["Ga", 0.2514, 0.5027, 0.3382], ["Al", 0.4984, 0.2482, 0.3309], ["Ga", 0.7581, 0.0068, 0.3303], ["Al", 0.4934, 0.7437, 0.3334], ["Ga", 0.7575, 0.5097, 0.3343], ["As", 0.1246, 0.125, 0.2916], ["As", 0.3754, 0.375, 0.2916], ["As", 0.1246, 0.625, 0.2916], ["As", 0.3754, 0.875, 0.2916], ["As", 0.6246, 0.125, 0.2916], ["As", 0.8754, 0.375, 0.2916], ["As", 0.6246, 0.625, 0.2916], ["As", 0.8754, 0.875, 0.2916], ["Al", 0.0, 0.0, 0.2499], ["Ga", 0.25, 0.25, 0.2499], ["Al", 0.0, 0.5, 0.2499], ["Ga", 0.25, 0.75, 0.2499], ["Al", 0.5, 0.0, 0.2499], ["Ga", 0.75, 0.25, 0.2499], ["Al", 0.5, 0.5, 0.2499], ["Ga", 0.75, 0.75, 0.2499], ["As", 0.1246, 0.375, 0.2083], ["As", 0.3754, 0.125, 0.2083], ["As", 0.1246, 0.875, 0.2083], ["As", 0.3754, 0.625, 0.2083], ["As", 0.6246, 0.375, 0.2083], ["As", 0.8754, 0.125, 0.2083], ["As", 0.6246, 0.875, 0.2083], ["As", 0.8754, 0.625, 0.2083], ["Al", 0.0, 0.25, 0.1666], ["Ga", 0.25, 0.0, 0.1666], ["Al", 0.0, 0.75, 0.1666], ["Ga", 0.25, 0.5, 0.1666], ["Al", 0.5, 0.25, 0.1666], ["Ga", 0.75, 0.0, 0.1666], ["Al", 0.5, 0.75, 0.1666], ["Ga", 0.75, 0.5, 0.1666], ["As", 0.1246, 0.125, 0.125], ["As", 0.3754, 0.375, 0.125], ["As", 0.1246, 0.625, 0.125], ["As", 0.3754, 0.875, 0.125], ["As", 0.6246, 0.125, 0.125], ["As", 0.8754, 0.375, 0.125], ["As", 0.6246, 0.625, 0.125], ["As", 0.8754, 0.875, 0.125], ["Al", 0.0017, 0.9949, 0.0826], ["Ga", 0.2541, 0.245, 0.0849], ["Al", 0.0096, 0.494, 0.0845], ["Ga", 0.2518, 0.7515, 0.0802], ["Al", 0.4987, 0.9955, 0.082], ["Ga", 0.7525, 0.2497, 0.084], ["Al", 0.5015, 0.5034, 0.0829], ["Ga", 0.7466, 0.754, 0.0849], ["As", 0.127, 0.3621, 0.0435], ["As", 0.3829, 0.1341, 0.0419], ["As", 0.1141, 0.8663, 0.0362], ["As", 0.3958, 0.6417, 0.038], ["As", 0.6185, 0.3676, 0.0446], ["As", 0.8922, 0.1339, 0.0425], ["As", 0.6152, 0.8544, 0.041], ["As", 0.8868, 0.633, 0.0486], ["Al", 0.0009, 0.2636, 0.9863], ["Ga", 0.2171, 0.0411, 0.0101], ["Al", 0.9901, 0.7148, 0.9921], ["Ga", 0.2871, 0.4745, 0.0148], ["Al", 0.5262, 0.2535, 0.9859], ["Ga", 0.7268, 0.0212, 0.0228], ["Al", 0.4631, 0.7738, 0.9725], ["Ga", 0.7719, 0.4884, 0.0171], ["O", 0.6746, 0.4526, 0.7329], ["O", 0.8348, 0.7736, 0.5159], ["Si", 0.7667, 0.04, 0.457], ["O", 0.7476, 0.5244, 0.9634], ["O", 0.3222, 0.768, 0.9528], ["Si", 0.9329, 0.1209, 0.912], ["Si", 0.8584, 0.7383, 0.7007], ["Si", 0.7021, 0.7045, 0.8208], ["O", 0.8925, 0.3885, 0.8986], ["O", 0.6545, 0.0146, 0.8458], ["O", 0.8491, 0.2381, 0.6052], ["Si", 0.6773, 0.5952, 0.7455], ["Si", 0.6423, 0.3636, 0.8604], ["Si", 0.5674, 0.6391, 0.6376], ["Si", 0.5573, 0.5191, 0.5612], ["O", 0.272, 0.1512, 0.4608], ["O", 0.6792, 0.5867, 0.7931], ["Ta", 0.1522, 0.0925, 0.7483], ["O", 0.1176, 0.5136, 0.7815], ["O", 0.6945, 0.0127, 0.4961], ["Si", 0.4703, 0.3691, 0.7994], ["O", 0.7569, 0.8264, 0.6852], ["Ta", 0.5549, 0.5948, 0.899], ["O", 0.2916, 0.1319, 0.8688], ["O", 0.06, 0.7238, 0.8132], ["O", 0.7534, 0.3574, 0.8302], ["Ta", 0.3215, 0.1068, 0.5098], ["Si", 0.1077, 0.8121, 0.7216], ["O", 0.4797, 0.5481, 0.6604], ["O", 0.1068, 0.8249, 0.9351], ["Si", 0.9385, 0.2228, 0.7293], ["O", 0.2633, 0.9878, 0.9313], ["O", 0.2274, 0.173, 0.7095], ["O", 0.8874, 0.1112, 0.4591], ["O", 0.3585, 0.1883, 0.6379], ["O", 0.5411, 0.6263, 0.5918], ["Ta", 0.8268, 0.3706, 0.5706], ["Ta", 0.219, 0.1922, 0.6049], ["Si", 0.2438, 0.8457, 0.924], ["O", 0.071, 0.2335, 0.6252], ["O", 0.7989, 0.6535, 0.7325], ["Ta", 0.7857, 0.3774, 0.9438], ["O", 0.6721, 0.1118, 0.4271], ["Si", 0.9849, 0.455, 0.8709], ["O", 0.2616, 0.9494, 0.5065], ["O", 0.4393, 0.461, 0.765], ["O", 0.3581, 0.2697, 0.5229], ["O", 0.6689, 0.6737, 0.8653], ["Si", 0.1575, 0.6502, 0.789], ["O", 0.9525, 0.7904, 0.8803], ["O", 0.8733, 0.4827, 0.61], ["O", 0.6652, 0.4323, 0.5754], ["Si", 0.752, 0.4215, 0.4779], ["O", 0.7031, 0.5988, 0.646], ["Si", 0.3152, 0.385, 0.5457], ["O", 0.0962, 0.5041, 0.8967], ["O", 0.8262, 0.9189, 0.4346], ["O", 0.553, 0.6799, 0.944], ["O", 0.4487, 0.152, 0.951], ["O", 0.0828, 0.9611, 0.4584], ["O", 0.6141, 0.0271, 0.7625], ["O", 0.9914, 0.0902, 0.7338], ["Si", 0.161, 0.8742, 0.4843], ["O", 0.0738, 0.8204, 0.5181], ["O", 0.4757, 0.0471, 0.5208], ["O", 0.6663, 0.7179, 0.4463], ["O", 0.2086, 0.1253, 0.7979], ["O", 0.812, 0.2246, 0.7512], ["O", 0.3807, 0.3686, 0.4361], ["O", 0.617, 0.1042, 0.9931], ["Ta", 0.2195, 0.1478, 0.9202], ["Si", 0.347, 0.7528, 0.8454], ["O", 0.7951, 0.5545, 0.4874], ["O", 0.6145, 0.2294, 0.8726], ["O", 0.507, 0.951, 0.4537], ["O", 0.2043, 0.4516, 0.5256], ["O", 0.4361, 0.6658, 0.8686], ["Si", 0.9472, 0.7094, 0.842], ["O", 0.6241, 0.0084, 0.6783], ["Si", 0.3549, 0.4068, 0.9404], ["O", 0.2602, 0.8126, 0.8777], ["O", 0.2837, 0.3021, 0.9198], ["O", 0.5011, 0.9176, 0.963], ["O", 0.1897, 0.022, 0.6259], ["O", 0.0552, 0.5957, 0.97], ["O", 0.5577, 0.7789, 0.6475], ["Ta", 0.4883, 0.4679, 0.7099], ["O", 0.8988, 0.2033, 0.9488], ["O", 0.6188, 0.4176, 0.4622], ["O", 0.4085, 0.3707, 0.9832], ["O", 0.5571, 0.6283, 0.7242], ["O", 0.9483, 0.0487, 0.6436], ["O", 0.0239, 0.373, 0.8328], ["O", 0.448, 0.4701, 0.9132], ["Si", 0.6187, 0.8607, 0.6801], ["O", 0.1667, 0.7039, 0.7442], ["O", 0.0277, 0.5984, 0.5412], ["O", 0.0679, 0.1532, 0.8974], ["O", 0.6426, 0.0442, 0.9196], ["Si", 0.8338, 0.6107, 0.6272], ["O", 0.4176, 0.8581, 0.824], ["O", 0.9647, 0.8105, 0.7219], ["O", 0.8875, 0.4433, 0.7725], ["O", 0.3352, 0.39, 0.7001], ["O", 0.9374, 0.9836, 0.9226], ["Ta", 0.6916, 0.6973, 0.4985], ["O", 0.927, 0.5721, 0.8517], ["O", 0.6709, 0.4539, 0.8956], ["O", 0.5903, 0.584, 0.5206], ["O", 0.0739, 0.3626, 0.9554], ["O", 0.5818, 0.2927, 0.7817], ["Si", 0.5506, 0.0116, 0.7204], ["O", 0.2604, 0.3427, 0.5882], ["O", 0.2785, 0.6704, 0.8129], ["Si", 0.0201, 0.4104, 0.7867], ["Si", 0.3267, 0.1581, 0.8247], ["Si", 0.5452, 0.047, 0.9548], ["Si", 0.6869, 0.108, 0.8807], ["O", 0.1669, 0.9312, 0.7411], ["Si", 0.0634, 0.4716, 0.5206], ["Ta", 0.5506, 0.9556, 0.8089], ["O", 0.2545, 0.5033, 0.9556], ["O", 0.5361, 0.3116, 0.6931], ["Ta", 0.9622, 0.7448, 0.5496], ["O", 0.4298, 0.4618, 0.5547], ["O", 0.135, 0.8278, 0.6746], ["Ta", 0.7396, 0.3538, 0.7752], ["O", 0.9204, 0.2509, 0.6831], ["O", 0.8357, 0.3706, 0.4397], ["O", 0.8472, 0.6982, 0.5903], ["O", 0.6277, 0.8082, 0.8005], ["O", 0.0339, 0.4729, 0.4747], ["O", 0.913, 0.6648, 0.6636], ["O", 0.0275, 0.8444, 0.5933], ["Ta", 0.0659, 0.9296, 0.6366], ["O", 0.8997, 0.7876, 0.9592], ["O", 0.4406, 0.1006, 0.7187], ["O", 0.6476, 0.2981, 0.954], ["O", 0.527, 0.8682, 0.7179], ["O", 0.5292, 0.4262, 0.8389], ["O", 0.7754, 0.3403, 0.5168], ["O", 0.8717, 0.3668, 0.9938], ["O", 0.0412, 0.2949, 0.7552], ["O", 0.5868, 0.8249, 0.515], ["O", 0.2207, 0.7668, 0.46], ["Ta", 0.3864, 0.2342, 0.6895], ["Si", 0.9402, 0.1939, 0.6394], ["Si", 0.1103, 0.4923, 0.9444], ["O", 0.215, 0.1244, 0.5561], ["Si", 0.5612, 0.9551, 0.4976], ["O", 0.8356, 0.7495, 0.8162], ["O", 0.3558, 0.2937, 0.8122], ["O", 0.827, 0.1354, 0.8797], ["Si", 0.9698, 0.8462, 0.9235], ["O", 0.1424, 0.1456, 0.9744], ["O", 0.4355, 0.0806, 0.8104], ["O", 0.9814, 0.3821, 0.5471]]}, "structure_after_r2scan": {"lattice_angstrom": [[11.347, 0.0, 0.0], [0.0, 11.347, 0.0], [0.0, 0.0, 34.052]], "sites_fractional": [["Al", 0.9589, 0.0158, 0.4292], ["Ga", 0.2764, 0.2623, 0.417], ["Al", 0.9572, 0.4665, 0.4276], ["Ga", 0.2421, 0.7602, 0.4079], ["Al", 0.5341, 0.0303, 0.4106], ["Ga", 0.7542, 0.2544, 0.4024], ["Al", 0.4945, 0.4472, 0.4241], ["Ga", 0.7565, 0.7866, 0.4068], ["As", 0.1147, 0.3739, 0.383], ["As", 0.3776, 0.1258, 0.3734], ["As", 0.1073, 0.8862, 0.3738], ["As", 0.3859, 0.621, 0.3826], ["As", 0.617, 0.3786, 0.3694], ["As", 0.8915, 0.1269, 0.3704], ["As", 0.6202, 0.8861, 0.3665], ["As", 0.8814, 0.6277, 0.3805], ["Al", 0.0109, 0.2587, 0.3324], ["Ga", 0.2468, 0.9965, 0.333], ["Al", 0.0019, 0.7484, 0.3331], ["Ga", 0.2491, 0.5025, 0.3379], ["Al", 0.497, 0.2473, 0.3305], ["Ga", 0.7569, 0.0069, 0.3301], ["Al", 0.4937, 0.7444, 0.3332], ["Ga", 0.7544, 0.5079, 0.3337], ["As", 0.1246, 0.125, 0.2916], ["As", 0.3754, 0.375, 0.2916], ["As", 0.1246, 0.625, 0.2916], ["As", 0.3754, 0.875, 0.2916], ["As", 0.6246, 0.125, 0.2916], ["As", 0.8754, 0.375, 0.2916], ["As", 0.6246, 0.625, 0.2916], ["As", 0.8754, 0.875, 0.2916], ["Al", 0.0, 0.0, 0.2499], ["Ga", 0.25, 0.25, 0.2499], ["Al", 0.0, 0.5, 0.2499], ["Ga", 0.25, 0.75, 0.2499], ["Al", 0.5, 0.0, 0.2499], ["Ga", 0.75, 0.25, 0.2499], ["Al", 0.5, 0.5, 0.2499], ["Ga", 0.75, 0.75, 0.2499], ["As", 0.1246, 0.375, 0.2083], ["As", 0.3754, 0.125, 0.2083], ["As", 0.1246, 0.875, 0.2083], ["As", 0.3754, 0.625, 0.2083], ["As", 0.6246, 0.375, 0.2083], ["As", 0.8754, 0.125, 0.2083], ["As", 0.6246, 0.875, 0.2083], ["As", 0.8754, 0.625, 0.2083], ["Al", 0.0, 0.25, 0.1666], ["Ga", 0.25, 0.0, 0.1666], ["Al", 0.0, 0.75, 0.1666], ["Ga", 0.25, 0.5, 0.1666], ["Al", 0.5, 0.25, 0.1666], ["Ga", 0.75, 0.0, 0.1666], ["Al", 0.5, 0.75, 0.1666], ["Ga", 0.75, 0.5, 0.1666], ["As", 0.1246, 0.125, 0.125], ["As", 0.3754, 0.375, 0.125], ["As", 0.1246, 0.625, 0.125], ["As", 0.3754, 0.875, 0.125], ["As", 0.6246, 0.125, 0.125], ["As", 0.8754, 0.375, 0.125], ["As", 0.6246, 0.625, 0.125], ["As", 0.8754, 0.875, 0.125], ["Al", 0.0009, 0.9958, 0.0818], ["Ga", 0.2502, 0.2477, 0.0848], ["Al", 0.0053, 0.495, 0.084], ["Ga", 0.2479, 0.7516, 0.0807], ["Al", 0.5003, 0.9953, 0.0829], ["Ga", 0.7479, 0.2534, 0.0839], ["Al", 0.4979, 0.5051, 0.0825], ["Ga", 0.7447, 0.7569, 0.0857], ["As", 0.1153, 0.3572, 0.0421], ["As", 0.3817, 0.133, 0.0432], ["As", 0.1093, 0.8587, 0.0356], ["As", 0.3854, 0.6405, 0.0355], ["As", 0.6057, 0.363, 0.0439], ["As", 0.884, 0.1341, 0.0411], ["As", 0.6112, 0.8522, 0.0415], ["As", 0.8742, 0.6285, 0.0478], ["Al", 0.9552, 0.2734, 0.9872], ["Ga", 0.2253, 0.0257, 0.0121], ["Al", 0.9772, 0.7036, 0.9917], ["Ga", 0.2737, 0.471, 0.0137], ["Al", 0.507, 0.2437, 0.9865], ["Ga", 0.7191, 0.0178, 0.0215], ["Al", 0.4255, 0.7653, 0.9704], ["Ga", 0.7434, 0.4984, 0.015], ["O", 0.6392, 0.4698, 0.729], ["O", 0.8081, 0.7783, 0.5177], ["Si", 0.7569, 0.0456, 0.4574], ["O", 0.7097, 0.5274, 0.9602], ["O", 0.2883, 0.7676, 0.9483], ["Si", 0.8978, 0.1126, 0.9132], ["Si", 0.8214, 0.7482, 0.701], ["Si", 0.6673, 0.7049, 0.8199], ["O", 0.8628, 0.3865, 0.8956], ["O", 0.6141, 0.0105, 0.8442], ["O", 0.8121, 0.2559, 0.6011], ["Si", 0.6362, 0.6086, 0.7452], ["Si", 0.6063, 0.3534, 0.8568], ["Si", 0.5426, 0.6605, 0.6319], ["Si", 0.5255, 0.5364, 0.5566], ["O", 0.2683, 0.1577, 0.461], ["O", 0.6432, 0.5852, 0.7925], ["Ta", 0.1157, 0.1043, 0.7412], ["O", 0.0807, 0.5207, 0.7754], ["O", 0.6814, 0.0196, 0.4962], ["Si", 0.4363, 0.3657, 0.7926], ["O", 0.7248, 0.8368, 0.6826], ["Ta", 0.5173, 0.585, 0.8959], ["O", 0.2532, 0.1509, 0.8615], ["O", 0.0255, 0.7271, 0.8098], ["O", 0.7145, 0.3491, 0.8252], ["Ta", 0.3073, 0.1152, 0.5103], ["Si", 0.0667, 0.8231, 0.7164], ["O", 0.4584, 0.5707, 0.6565], ["O", 0.0828, 0.854, 0.9312], ["Si", 0.9015, 0.2348, 0.7237], ["O", 0.2649, 0.9772, 0.9117], ["O", 0.1986, 0.1927, 0.7061], ["O", 0.8767, 0.1177, 0.4606], ["O", 0.3328, 0.2035, 0.6351], ["O", 0.515, 0.648, 0.5862], ["Ta", 0.7974, 0.3877, 0.5659], ["Ta", 0.188, 0.2057, 0.6036], ["Si", 0.2173, 0.8425, 0.9167], ["O", 0.0356, 0.249, 0.6206], ["O", 0.7557, 0.6737, 0.7342], ["Ta", 0.7518, 0.3823, 0.9405], ["O", 0.6637, 0.1159, 0.4269], ["Si", 0.9591, 0.4525, 0.8691], ["O", 0.2406, 0.9604, 0.5097], ["O", 0.409, 0.4679, 0.7612], ["O", 0.3356, 0.2786, 0.5257], ["O", 0.6275, 0.6758, 0.8637], ["Si", 0.1204, 0.657, 0.7833], ["O", 0.9281, 0.7973, 0.8789], ["O", 0.8445, 0.5006, 0.6062], ["O", 0.6371, 0.4543, 0.5701], ["Si", 0.7331, 0.4276, 0.4769], ["O", 0.6773, 0.6219, 0.6402], ["Si", 0.2868, 0.3961, 0.5461], ["O", 0.074, 0.4858, 0.8956], ["O", 0.8189, 0.9246, 0.4358], ["O", 0.5117, 0.6728, 0.94], ["O", 0.4313, 0.1425, 0.952], ["O", 0.0806, 0.9805, 0.4555], ["O", 0.5794, 0.029, 0.7615], ["O", 0.9554, 0.1025, 0.7262], ["Si", 0.1495, 0.8878, 0.4821], ["O", 0.0485, 0.8278, 0.5102], ["O", 0.4616, 0.0557, 0.5212], ["O", 0.6578, 0.7212, 0.4454], ["O", 0.1639, 0.125, 0.7921], ["O", 0.7754, 0.2368, 0.7455], ["O", 0.3691, 0.3765, 0.4356], ["O", 0.6052, 0.0961, 0.9917], ["Ta", 0.1949, 0.1304, 0.9163], ["Si", 0.3123, 0.7361, 0.8415], ["O", 0.7704, 0.5558, 0.4949], ["O", 0.5843, 0.2212, 0.872], ["O", 0.4939, 0.9602, 0.4533], ["O", 0.1792, 0.4602, 0.5237], ["O", 0.3956, 0.6401, 0.8631], ["Si", 0.919, 0.7126, 0.8415], ["O", 0.5996, 0.0247, 0.6775], ["Si", 0.3327, 0.3887, 0.9401], ["O", 0.2168, 0.7812, 0.8732], ["O", 0.2605, 0.2841, 0.9207], ["O", 0.4728, 0.9095, 0.9672], ["O", 0.1563, 0.044, 0.6303], ["O", 0.039, 0.5856, 0.9677], ["O", 0.5307, 0.8001, 0.6425], ["Ta", 0.4541, 0.4864, 0.7055], ["O", 0.8667, 0.2034, 0.948], ["O", 0.6033, 0.4309, 0.4592], ["O", 0.3905, 0.362, 0.9829], ["O", 0.5154, 0.6444, 0.7249], ["O", 0.9091, 0.0654, 0.6384], ["O", 0.9932, 0.3783, 0.8286], ["O", 0.4224, 0.4527, 0.9114], ["Si", 0.589, 0.8778, 0.6768], ["O", 0.1271, 0.7155, 0.7392], ["O", 0.0123, 0.615, 0.5421], ["O", 0.0345, 0.1322, 0.8985], ["O", 0.612, 0.028, 0.9182], ["Si", 0.8138, 0.6268, 0.6259], ["O", 0.3917, 0.8455, 0.8264], ["O", 0.9252, 0.8229, 0.7226], ["O", 0.8518, 0.4528, 0.7702], ["O", 0.3037, 0.4097, 0.6948], ["O", 0.8858, 0.9775, 0.927], ["Ta", 0.6662, 0.7026, 0.4977], ["O", 0.9063, 0.576, 0.8532], ["O", 0.6392, 0.4491, 0.8902], ["O", 0.5479, 0.5963, 0.5145], ["O", 0.0505, 0.3478, 0.9558], ["O", 0.5488, 0.2955, 0.7734], ["Si", 0.5204, 0.0257, 0.7186], ["O", 0.2272, 0.3587, 0.5884], ["O", 0.246, 0.6706, 0.8048], ["Si", 0.985, 0.4177, 0.7829], ["Si", 0.2863, 0.1559, 0.8171], ["Si", 0.5239, 0.0357, 0.9562], ["Si", 0.6541, 0.0983, 0.8803], ["O", 0.1321, 0.9436, 0.7323], ["Si", 0.0401, 0.4904, 0.5189], ["Ta", 0.5134, 0.9504, 0.807], ["O", 0.2338, 0.4881, 0.9542], ["O", 0.5051, 0.3319, 0.6885], ["Ta", 0.9454, 0.7627, 0.5468], ["O", 0.3981, 0.4766, 0.5562], ["O", 0.0787, 0.834, 0.6687], ["Ta", 0.7039, 0.3645, 0.7705], ["O", 0.8843, 0.2685, 0.6779], ["O", 0.8236, 0.3832, 0.4402], ["O", 0.8491, 0.7264, 0.5945], ["O", 0.5975, 0.8064, 0.796], ["O", 0.0141, 0.4993, 0.473], ["O", 0.8792, 0.663, 0.6676], ["O", 0.0139, 0.8838, 0.5837], ["Ta", 0.0295, 0.9495, 0.6317], ["O", 0.8872, 0.7725, 0.9582], ["O", 0.4146, 0.1193, 0.7156], ["O", 0.6212, 0.2954, 0.9522], ["O", 0.4913, 0.8836, 0.713], ["O", 0.4901, 0.4082, 0.8349], ["O", 0.7476, 0.3375, 0.5144], ["O", 0.8405, 0.3792, 0.9902], ["O", 0.0039, 0.3035, 0.7508], ["O", 0.5678, 0.834, 0.5147], ["O", 0.2191, 0.7836, 0.4596], ["Ta", 0.3569, 0.2511, 0.6861], ["Si", 0.9048, 0.2106, 0.6344], ["Si", 0.0901, 0.4769, 0.9435], ["O", 0.191, 0.1346, 0.5563], ["Si", 0.547, 0.9646, 0.4971], ["O", 0.8018, 0.7469, 0.8176], ["O", 0.322, 0.2847, 0.7993], ["O", 0.7945, 0.1259, 0.8794], ["Si", 0.9426, 0.8478, 0.9233], ["O", 0.16, 0.1044, 0.97], ["O", 0.3876, 0.0651, 0.8042], ["O", 0.9526, 0.4012, 0.5434]]}, "definitions": "The barrier for holes is the channel's valence edge less the insulator's, and that for electrons is the insulator's conduction edge less the channel's. By our own rule, the glass's valence edge passes over one filled level for every 20 anions, which in oxides usually puts it 0.2 to 0.7 eV under the highest, and with nitrogen can put it further. Its conduction edge passes over up to as many empty levels that are spread over fewer than ten atoms.", "run_times": ["r²SCAN and HSE06 on the channel's crystal in our DFT code (8 atoms): 41 s on 16 vCPUs (AMD EPYC).", "melt, quench and vibrations of the glass with PET-MAD, 6 runs (107 atoms): 2,480 to 3,565 s each on 4 vCPUs (AMD EPYC).", "r²SCAN relaxation of the glass in our DFT code, 6 runs (107 atoms): 156 to 542 s each on 16 vCPUs (Intel Xeon).", "levels of the glass in our DFT code, once with HSE06 and twice with dielectric-dependent PBE0, 6 runs (107 atoms): 221 to 719 s each on 16 vCPUs (AMD EPYC, Intel Xeon).", "melt and quench of the insulator on the channel with PET-MAD, 10 runs (245 atoms): 529 to 1,305 s each on 16 vCPUs (AMD EPYC, Intel Xeon).", "r²SCAN relaxation of the stack in our DFT code, 10 runs (245 atoms): 223 to 1,096 s each on 16 vCPUs (AMD EPYC, Intel Xeon)."]}